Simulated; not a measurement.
{"formula": "Cd4Te3Se", "space_group": "R3m", "property": "Raman spectrum", "method": {"name": "harmonic modes at Γ, from force constants by displacements in r²SCAN+rVV10, and Born charges and Raman tensors by perturbation theory in r²SCAN, with Placzek's formula for a powder's areas at 532 nm and 300 K, off resonance", "program": "The DFT code, with our own scripts for the modes, their symmetries and their areas", "known_error": "In our tests on 40 insulators, half of 110 measured Raman lines were met within 1.4%, and nine in ten within 7%; the line of largest area was the one that is measured strongest in 8 of 10 crystals (whose spectra we took from memory), and no efficiency was set against a measured one."}, "notes": ["Strongest means of largest area. Widths aren't calculated, and a narrow line may stand taller.", "Only a few kinds of bond are examined in naming a mode's motion, so it may also stretch others.", "The values leave out spin–orbit coupling.", "The remaining notes are on the crystal's structure and ground state.", "Without spin–orbit coupling, a narrow gap in r²SCAN+rVV10 of a compound of Sb, Te, Hg or Tl can be too wide as well as too narrow.", "With spin–orbit coupling a gap in r²SCAN+rVV10 is usually too narrow, so it needn't be nearer the real one than the gap without."], "caution": "Some of these results are doubtful; see the notes after them.", "values": {"lines_allowed_by_symmetry": 14, "strongest_line_cm-1": 161, "strongest_line_percent_of_area": 32, "strongest_line_efficiency_1e-9_per_cm_per_sr": 430, "total_efficiency_1e-9_per_cm_per_sr": 1300, "lines": [{"frequency_cm-1": 23, "symmetry": "E", "area_percent_of_strongest": null, "kinetic_energy_and_motion": "Cd 52%, Te 44%"}, {"frequency_cm-1": 24, "symmetry": "E", "area_percent_of_strongest": null, "kinetic_energy_and_motion": "Cd 52%, Te 45%"}, {"frequency_cm-1": 29, "symmetry": "E", "area_percent_of_strongest": null, "kinetic_energy_and_motion": "Cd 61%, Se 21%, Te 19%"}, {"frequency_cm-1": 72, "symmetry": "A1", "area_percent_of_strongest": 72, "kinetic_energy_and_motion": "Cd 51%, Te 46%"}, {"frequency_cm-1": 76, "symmetry": "A1", "area_percent_of_strongest": 1, "kinetic_energy_and_motion": "Cd 58%, Te 27%, Se 15%"}, {"frequency_cm-1": 112, "symmetry": "A1", "area_percent_of_strongest": 56, "kinetic_energy_and_motion": "Cd 70%, Te 22%"}, {"frequency_cm-1": 144, "symmetry": "A1", "area_percent_of_strongest": 12, "kinetic_energy_and_motion": "Te 54%, Cd 45%; stretches Cd–Te"}, {"frequency_cm-1": 145, "symmetry": "E", "area_percent_of_strongest": 23, "kinetic_energy_and_motion": "Cd 51%, Te 37%; stretches Cd–Te"}, {"frequency_cm-1": 146, "symmetry": "E", "area_percent_of_strongest": 1, "kinetic_energy_and_motion": "Cd 49%, Te 48%; stretches Cd–Te"}, {"frequency_cm-1": 147, "symmetry": "E", "area_percent_of_strongest": 3, "kinetic_energy_and_motion": "Cd 47%, Te 44%; stretches Cd–Te"}, {"frequency_cm-1": 150, "symmetry": "E", "area_percent_of_strongest": 11, "kinetic_energy_and_motion": "Se 40%, Cd 39%, Te 21%; stretches Cd–Se and Cd–Te"}, {"frequency_cm-1": 153, "symmetry": "A1", "area_percent_of_strongest": 7, "kinetic_energy_and_motion": "Te 53%, Cd 42%; stretches Cd–Te"}, {"frequency_cm-1": 161, "symmetry": "A1", "area_percent_of_strongest": 100, "kinetic_energy_and_motion": "Te 51%, Cd 48%; stretches Cd–Te"}, {"frequency_cm-1": 186, "symmetry": "A1", "area_percent_of_strongest": 23, "kinetic_energy_and_motion": "Se 60%, Cd 36%; stretches Cd–Se"}], "optical_modes_by_where_symmetry_allows_them": {"Raman and infrared": "7A1 + 7E"}, "mean_electronic_permittivity": 7.38}, "structure": {"cell": {"a": 4.536, "c": 44.43}, "sites": [["Cd", "3a", 0, 0, 0], ["Cd", "3a", 0, 0, 0.2473], ["Cd", "3a", 0, 0, 0.4948], ["Cd", "3a", 0, 0, 0.7424], ["Te", "3a", 0, 0, 0.184], ["Te", "3a", 0, 0, 0.4315], ["Te", "3a", 0, 0, 0.9364], ["Se", "3a", 0, 0, 0.6829]], "relaxed_in": "r²SCAN+rVV10", "starting_structure": "a calculated one from the Alexandria database"}, "ground_state": {"method": "r²SCAN+rVV10", "program": "dft", "energy_above_hull_meV_per_atom": 14, "magnetic_order": "none"}, "notes_on_the_results": {"notes": ["Its lines under 50 cm⁻¹ aren't counted among the strongest, in the shares or in the efficiencies. They lie close to the laser's own line, and their areas go nearly as the inverse square of an unsure frequency. As calculated, and in percent of the strongest line above 50 cm⁻¹, those areas are 5 at 23, 2 at 24 and 11 at 29 cm⁻¹.", "The line at 72 cm⁻¹ is 72% as strong as the strongest, so the calculation's error could make them change places.", "In the vibration at 161 cm⁻¹, with the largest move of an atom taken as 0.1 Å, the first-order changes of length include +0.01 to +0.02 Å for Cd–Se (2.64 to 2.72 Å long, and changing most at 2.72) and −0.15 to +0.20 Å for Cd–Te (2.80 to 2.83 Å long, and changing most at 2.81).", "For the three strongest lines above 50 cm⁻¹, the sites with at least 15% of the kinetic energy are: Te2 (30%), Cd3 (28%), Te3 (20%) and Cd1 (15%) in the A1 line at 161 cm⁻¹; Te2 (23%), Te3 (22%) and Cd1 (16%) in the A1 line at 72 cm⁻¹; Cd4 (20%), Cd3 (19%), Cd1 (15%) and Cd2 (15%) in the A1 line at 112 cm⁻¹. An element's sites are numbered in the structure's order.", "With a least direct gap of only 0.78 eV in r²SCAN+rVV10, the Raman strengths are rough, and in our test a gap of 1.2 eV gave ZnO the wrong strongest line. They grow fast as a gap narrows, so any error in the gap shows in them, and a laser of 2.33 eV that is near the real gap, or above it, gives other strengths, by resonance.", "Polar modes are given at their transverse frequencies, with only the Raman area that is scattered within about 15 cm⁻¹ of those. Their longitudinal and oblique waves scatter at other frequencies, up to 192 cm⁻¹, and are left out of the lines, the total and the shares.", "A separate calculation of its harmonic spectrum, by frozen waves, found no imaginary mode at its own wavevectors.", "The remaining notes are on the crystal's structure and ground state.", "Another structure of this formula, one from the Materials Project in space group Pmm2, lies 6 meV per atom below the crystal."]}, "run_times": {"this_property": ["r²SCAN+rVV10 finite-difference Γ-point phonons with their ground state (8 atoms, 128 k-points): 89 s on 16 vCPUs (AMD EPYC).", "r²SCAN DFPT permittivity and Born charges with their ground state (8 atoms, 128 k-points, 432-point k-mesh for the density and further k-points of its own for the field's response): 1.9 min on 16 vCPUs (AMD EPYC).", "r²SCAN DFPT Raman tensors and χ⁽²⁾ with their ground state (8 atoms, 5×5×5 k-mesh, 12×12×12 k-mesh for the density and further k-points of its own for the field's response): 17 min on 16 vCPUs (AMD EPYC).", "Together these used 5.4 vCPU-hours."]}}